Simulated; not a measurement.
{"formula": "Mg3Ti2O7", "space_group": "Cmc2_1", "property": "shifts of the vibrations at Γ with pressure", "method": {"name": "harmonic modes at Γ, from force constants by perturbation theory in r²SCAN, in cells with 2% less and more volume, with the shape and atoms relaxed", "program": "The DFT code, with our own scripts for the modes and their slopes", "known_error": "In our tests on 14 insulators without moments, half of 62 measured slopes, all under 10 cm⁻¹ per GPa, were met within 0.4, and nine in ten within 1.1."}, "notes": ["A Grüneisen parameter is −d ln ν/d ln V, and a slope is that times the frequency over the bulk modulus, both at zero pressure and 0 K.", "In our tests, two codes' Grüneisen parameters differed by up to 0.15 for lines above 170 cm⁻¹, and mostly by up to 0.4 for those from 90 to 150, and none under 90 was compared. For a line near 90 cm⁻¹ that pressure softens fast, they were −5.9 and −4.4.", "Polar modes are taken at their transverse frequencies.", "The remaining notes are on the crystal's structure and ground state.", "In a wide-gap oxide of Ti, V, Nb, Ta, Mo or W, the gap in r²SCAN is typically 0 to 15% below the measured edge of absorption, by our tests."], "structure": {"cell": {"a": 17.729, "b": 5.131, "c": 5.316}, "sites": [["Mg", "4a", 0, 0.2411, 0], ["Mg", "8b", 0.1945, 0.2566, 0.1171], ["Ti", "8b", 0.1061, 0.2579, 0.5587], ["O", "4a", 0, 0.1358, 0.6073], ["O", "8b", 0.0798, 0.422, 0.2179], ["O", "8b", 0.1324, 0.0626, 0.8476], ["O", "8b", 0.2062, 0.3721, 0.4913]], "relaxed_in": "r²SCAN", "starting_structure": "a calculated one from the Alexandria database"}, "values": {"highest_mode_slope_cm-1_per_GPa": 4.2, "highest_mode_gruneisen_parameter": 0.91, "least_gruneisen_parameter_of_modes_from_50_cm-1": null, "modes": [{"frequency_cm-1": 71, "symmetry": "B1", "allowed_in": "Raman and infrared", "gruneisen_parameter": 0.8, "slope_cm-1_per_GPa": 0.3, "kinetic_energy_and_motion": "O 66%, Mg 23%"}, {"frequency_cm-1": 116, "symmetry": "A2", "allowed_in": "Raman", "gruneisen_parameter": 1.8, "slope_cm-1_per_GPa": 1.2, "kinetic_energy_and_motion": "Ti 69%, O 17%"}, {"frequency_cm-1": 121, "symmetry": "A1", "allowed_in": "Raman and infrared", "gruneisen_parameter": 1.6, "slope_cm-1_per_GPa": 1.1, "kinetic_energy_and_motion": "Mg 40%, O 35%, Ti 25%"}, {"frequency_cm-1": 153, "symmetry": "B1", "allowed_in": "Raman and infrared", "gruneisen_parameter": 0.2, "slope_cm-1_per_GPa": 0.2, "kinetic_energy_and_motion": "Ti 71%, Mg 19%"}, {"frequency_cm-1": 170, "symmetry": "B2", "allowed_in": "Raman and infrared", "gruneisen_parameter": null, "slope_cm-1_per_GPa": null, "kinetic_energy_and_motion": "Ti 64%, O 30%; stretches Ti–O"}, {"frequency_cm-1": 173, "symmetry": "A1", "allowed_in": "Raman and infrared", "gruneisen_parameter": 0.52, "slope_cm-1_per_GPa": 0.5, "kinetic_energy_and_motion": "O 54%, Mg 44%"}, {"frequency_cm-1": 185, "symmetry": "A2", "allowed_in": "Raman", "gruneisen_parameter": 1.45, "slope_cm-1_per_GPa": 1.6, "kinetic_energy_and_motion": "Mg 38%, O 36%, Ti 26%"}, {"frequency_cm-1": 188, "symmetry": "A2", "allowed_in": "Raman", "gruneisen_parameter": 2.11, "slope_cm-1_per_GPa": 2.3, "kinetic_energy_and_motion": "O 49%, Mg 34%, Ti 18%"}, {"frequency_cm-1": 188, "symmetry": "B2", "allowed_in": "Raman and infrared", "gruneisen_parameter": 2.57, "slope_cm-1_per_GPa": 2.9, "kinetic_energy_and_motion": "Mg 59%, Ti 21%, O 19%"}, {"frequency_cm-1": 203, "symmetry": "A2", "allowed_in": "Raman", "gruneisen_parameter": 0.55, "slope_cm-1_per_GPa": 0.7, "kinetic_energy_and_motion": "Ti 51%, Mg 32%, O 17%"}, {"frequency_cm-1": 220, "symmetry": "A1", "allowed_in": "Raman and infrared", "gruneisen_parameter": 0.82, "slope_cm-1_per_GPa": 1.1, "kinetic_energy_and_motion": "Ti 43%, O 38%, Mg 18%"}, {"frequency_cm-1": 222, "symmetry": "A1", "allowed_in": "Raman and infrared", "gruneisen_parameter": 1.63, "slope_cm-1_per_GPa": 2.1, "kinetic_energy_and_motion": "O 39%, Ti 37%, Mg 24%"}, {"frequency_cm-1": 224, "symmetry": "B2", "allowed_in": "Raman and infrared", "gruneisen_parameter": 0.43, "slope_cm-1_per_GPa": 0.6, "kinetic_energy_and_motion": "O 56%, Mg 36%"}, {"frequency_cm-1": 229, "symmetry": "B2", "allowed_in": "Raman and infrared", "gruneisen_parameter": 1.05, "slope_cm-1_per_GPa": 1.4, "kinetic_energy_and_motion": "Mg 49%, O 45%"}, {"frequency_cm-1": 236, "symmetry": "B1", "allowed_in": "Raman and infrared", "gruneisen_parameter": 1.62, "slope_cm-1_per_GPa": 2.2, "kinetic_energy_and_motion": "O 40%, Mg 36%, Ti 25%; stretches Mg–O"}, {"frequency_cm-1": 241, "symmetry": "A2", "allowed_in": "Raman", "gruneisen_parameter": 1.19, "slope_cm-1_per_GPa": 1.7, "kinetic_energy_and_motion": "Mg 61%, O 21%, Ti 18%"}, {"frequency_cm-1": 246, "symmetry": "A1", "allowed_in": "Raman and infrared", "gruneisen_parameter": 1.25, "slope_cm-1_per_GPa": 1.8, "kinetic_energy_and_motion": "Mg 54%, O 35%"}, {"frequency_cm-1": 257, "symmetry": "A2", "allowed_in": "Raman", "gruneisen_parameter": 0.99, "slope_cm-1_per_GPa": 1.5, "kinetic_energy_and_motion": "O 54%, Mg 40%"}, {"frequency_cm-1": 266, "symmetry": "B1", "allowed_in": "Raman and infrared", "gruneisen_parameter": 1.34, "slope_cm-1_per_GPa": 2.1, "kinetic_energy_and_motion": "O 53%, Mg 27%, Ti 20%"}, {"frequency_cm-1": 270, "symmetry": "B2", "allowed_in": "Raman and infrared", "gruneisen_parameter": 1.46, "slope_cm-1_per_GPa": 2.3, "kinetic_energy_and_motion": "Mg 59%, O 28%; stretches Mg–O"}, {"frequency_cm-1": 290, "symmetry": "B1", "allowed_in": "Raman and infrared", "gruneisen_parameter": 0.38, "slope_cm-1_per_GPa": 0.7, "kinetic_energy_and_motion": "Mg 49%, O 40%"}, {"frequency_cm-1": 296, "symmetry": "A1", "allowed_in": "Raman and infrared", "gruneisen_parameter": 1.22, "slope_cm-1_per_GPa": 2.1, "kinetic_energy_and_motion": "Mg 48%, O 44%"}, {"frequency_cm-1": 302, "symmetry": "B1", "allowed_in": "Raman and infrared", "gruneisen_parameter": 0.96, "slope_cm-1_per_GPa": 1.7, "kinetic_energy_and_motion": "Mg 53%, O 43%; stretches Mg–O"}, {"frequency_cm-1": 304, "symmetry": "A1", "allowed_in": "Raman and infrared", "gruneisen_parameter": 2.11, "slope_cm-1_per_GPa": 3.8, "kinetic_energy_and_motion": "O 56%, Mg 42%; stretches Mg–O"}, {"frequency_cm-1": 305, "symmetry": "B2", "allowed_in": "Raman and infrared", "gruneisen_parameter": 1.75, "slope_cm-1_per_GPa": 3.1, "kinetic_energy_and_motion": "O 50%, Mg 46%"}, {"frequency_cm-1": 328, "symmetry": "A1", "allowed_in": "Raman and infrared", "gruneisen_parameter": 2.01, "slope_cm-1_per_GPa": 3.9, "kinetic_energy_and_motion": "O 51%, Ti 30%, Mg 19%; stretches Mg–O"}, {"frequency_cm-1": 331, "symmetry": "A2", "allowed_in": "Raman", "gruneisen_parameter": 0.61, "slope_cm-1_per_GPa": 1.2, "kinetic_energy_and_motion": "O 46%, Mg 38%, Ti 16%"}, {"frequency_cm-1": 332, "symmetry": "B2", "allowed_in": "Raman and infrared", "gruneisen_parameter": 1.75, "slope_cm-1_per_GPa": 3.4, "kinetic_energy_and_motion": "Mg 81%; stretches Mg–O"}, {"frequency_cm-1": 342, "symmetry": "B1", "allowed_in": "Raman and infrared", "gruneisen_parameter": 1.85, "slope_cm-1_per_GPa": 3.7, "kinetic_energy_and_motion": "O 56%, Mg 32%; stretches Mg–O"}, {"frequency_cm-1": 358, "symmetry": "B1", "allowed_in": "Raman and infrared", "gruneisen_parameter": 1.12, "slope_cm-1_per_GPa": 2.4, "kinetic_energy_and_motion": "Mg 35%, O 33%, Ti 32%"}, {"frequency_cm-1": 358, "symmetry": "A1", "allowed_in": "Raman and infrared", "gruneisen_parameter": 1.0, "slope_cm-1_per_GPa": 2.1, "kinetic_energy_and_motion": "O 49%, Mg 48%"}, {"frequency_cm-1": 360, "symmetry": "B2", "allowed_in": "Raman and infrared", "gruneisen_parameter": 1.95, "slope_cm-1_per_GPa": 4.1, "kinetic_energy_and_motion": "O 67%, Ti 19%"}, {"frequency_cm-1": 363, "symmetry": "A2", "allowed_in": "Raman", "gruneisen_parameter": 1.35, "slope_cm-1_per_GPa": 2.9, "kinetic_energy_and_motion": "Mg 51%, O 30%, Ti 19%"}, {"frequency_cm-1": 371, "symmetry": "B2", "allowed_in": "Raman and infrared", "gruneisen_parameter": 0.52, "slope_cm-1_per_GPa": 1.1, "kinetic_energy_and_motion": "Ti 49%, O 27%, Mg 24%"}, {"frequency_cm-1": 385, "symmetry": "A2", "allowed_in": "Raman", "gruneisen_parameter": 1.43, "slope_cm-1_per_GPa": 3.2, "kinetic_energy_and_motion": "O 57%, Mg 42%; stretches Mg–O"}, {"frequency_cm-1": 401, "symmetry": "B1", "allowed_in": "Raman and infrared", "gruneisen_parameter": 2.17, "slope_cm-1_per_GPa": 5.1, "kinetic_energy_and_motion": "O 68%, Ti 22%; stretches Ti–O and Mg–O"}, {"frequency_cm-1": 404, "symmetry": "A1", "allowed_in": "Raman and infrared", "gruneisen_parameter": 1.75, "slope_cm-1_per_GPa": 4.2, "kinetic_energy_and_motion": "Mg 51%, O 47%; stretches Mg–O"}, {"frequency_cm-1": 407, "symmetry": "A2", "allowed_in": "Raman", "gruneisen_parameter": 1.7, "slope_cm-1_per_GPa": 4.1, "kinetic_energy_and_motion": "O 64%, Mg 26%; stretches Mg–O"}, {"frequency_cm-1": 415, "symmetry": "B2", "allowed_in": "Raman and infrared", "gruneisen_parameter": 1.15, "slope_cm-1_per_GPa": 2.8, "kinetic_energy_and_motion": "O 72%, Mg 21%"}, {"frequency_cm-1": 421, "symmetry": "A1", "allowed_in": "Raman and infrared", "gruneisen_parameter": 1.89, "slope_cm-1_per_GPa": 4.7, "kinetic_energy_and_motion": "O 88%"}, {"frequency_cm-1": 424, "symmetry": "B2", "allowed_in": "Raman and infrared", "gruneisen_parameter": 1.78, "slope_cm-1_per_GPa": 4.4, "kinetic_energy_and_motion": "O 64%, Mg 25%; stretches Mg–O"}, {"frequency_cm-1": 425, "symmetry": "A1", "allowed_in": "Raman and infrared", "gruneisen_parameter": 1.78, "slope_cm-1_per_GPa": 4.5, "kinetic_energy_and_motion": "Mg 49%, O 36%, Ti 15%; stretches Mg–O"}, {"frequency_cm-1": 436, "symmetry": "B1", "allowed_in": "Raman and infrared", "gruneisen_parameter": 2.02, "slope_cm-1_per_GPa": 5.2, "kinetic_energy_and_motion": "O 41%, Mg 40%, Ti 19%; stretches Mg–O"}, {"frequency_cm-1": 441, "symmetry": "B1", "allowed_in": "Raman and infrared", "gruneisen_parameter": 1.63, "slope_cm-1_per_GPa": 4.2, "kinetic_energy_and_motion": "O 80%, Mg 16%; stretches Mg–O"}, {"frequency_cm-1": 442, "symmetry": "A2", "allowed_in": "Raman", "gruneisen_parameter": 1.76, "slope_cm-1_per_GPa": 4.6, "kinetic_energy_and_motion": "O 58%, Ti 36%; stretches Ti–O"}, {"frequency_cm-1": 445, "symmetry": "A1", "allowed_in": "Raman and infrared", "gruneisen_parameter": 1.89, "slope_cm-1_per_GPa": 5.0, "kinetic_energy_and_motion": "O 81%; stretches Mg–O"}, {"frequency_cm-1": 457, "symmetry": "B2", "allowed_in": "Raman and infrared", "gruneisen_parameter": 1.78, "slope_cm-1_per_GPa": 4.8, "kinetic_energy_and_motion": "O 78%, Mg 17%; stretches Mg–O"}, {"frequency_cm-1": 480, "symmetry": "A2", "allowed_in": "Raman", "gruneisen_parameter": 1.56, "slope_cm-1_per_GPa": 4.4, "kinetic_energy_and_motion": "O 87%; stretches Ti–O"}, {"frequency_cm-1": 491, "symmetry": "A1", "allowed_in": "Raman and infrared", "gruneisen_parameter": 1.04, "slope_cm-1_per_GPa": 3.0, "kinetic_energy_and_motion": "O 78%, Ti 17%"}, {"frequency_cm-1": 493, "symmetry": "B1", "allowed_in": "Raman and infrared", "gruneisen_parameter": 0.96, "slope_cm-1_per_GPa": 2.8, "kinetic_energy_and_motion": "O 85%; stretches Ti–O"}, {"frequency_cm-1": 503, "symmetry": "A2", "allowed_in": "Raman", "gruneisen_parameter": 1.6, "slope_cm-1_per_GPa": 4.7, "kinetic_energy_and_motion": "O 93%; stretches Mg–O"}, {"frequency_cm-1": 510, "symmetry": "B2", "allowed_in": "Raman and infrared", "gruneisen_parameter": 1.79, "slope_cm-1_per_GPa": 5.4, "kinetic_energy_and_motion": "O 86%; stretches Mg–O and Ti–O"}, {"frequency_cm-1": 511, "symmetry": "A2", "allowed_in": "Raman", "gruneisen_parameter": 0.94, "slope_cm-1_per_GPa": 2.8, "kinetic_energy_and_motion": "O 91%"}, {"frequency_cm-1": 519, "symmetry": "B2", "allowed_in": "Raman and infrared", "gruneisen_parameter": 1.06, "slope_cm-1_per_GPa": 3.2, "kinetic_energy_and_motion": "O 86%; stretches Mg–O"}, {"frequency_cm-1": 525, "symmetry": "B1", "allowed_in": "Raman and infrared", "gruneisen_parameter": 1.14, "slope_cm-1_per_GPa": 3.5, "kinetic_energy_and_motion": "O 89%; stretches Ti–O"}, {"frequency_cm-1": 528, "symmetry": "A1", "allowed_in": "Raman and infrared", "gruneisen_parameter": 1.24, "slope_cm-1_per_GPa": 3.9, "kinetic_energy_and_motion": "O 96%; stretches Mg–O and Ti–O"}, {"frequency_cm-1": 538, "symmetry": "B1", "allowed_in": "Raman and infrared", "gruneisen_parameter": 1.1, "slope_cm-1_per_GPa": 3.5, "kinetic_energy_and_motion": "O 88%; stretches Mg–O and Ti–O"}, {"frequency_cm-1": 546, "symmetry": "B2", "allowed_in": "Raman and infrared", "gruneisen_parameter": 1.15, "slope_cm-1_per_GPa": 3.7, "kinetic_energy_and_motion": "O 90%; stretches Mg–O"}, {"frequency_cm-1": 557, "symmetry": "A2", "allowed_in": "Raman", "gruneisen_parameter": 1.22, "slope_cm-1_per_GPa": 4.0, "kinetic_energy_and_motion": "O 97%; stretches Ti–O and Mg–O"}, {"frequency_cm-1": 566, "symmetry": "A1", "allowed_in": "Raman and infrared", "gruneisen_parameter": 0.74, "slope_cm-1_per_GPa": 2.5, "kinetic_energy_and_motion": "O 85%; stretches Ti–O and Mg–O"}, {"frequency_cm-1": 573, "symmetry": "A2", "allowed_in": "Raman", "gruneisen_parameter": 1.26, "slope_cm-1_per_GPa": 4.2, "kinetic_energy_and_motion": "O 84%; stretches Mg–O and Ti–O"}, {"frequency_cm-1": 575, "symmetry": "B2", "allowed_in": "Raman and infrared", "gruneisen_parameter": 0.98, "slope_cm-1_per_GPa": 3.3, "kinetic_energy_and_motion": "O 76%, Ti 15%; stretches Ti–O"}, {"frequency_cm-1": 599, "symmetry": "A1", "allowed_in": "Raman and infrared", "gruneisen_parameter": 0.63, "slope_cm-1_per_GPa": 2.2, "kinetic_energy_and_motion": "O 73%, Ti 24%; stretches Ti–O"}, {"frequency_cm-1": 605, "symmetry": "B1", "allowed_in": "Raman and infrared", "gruneisen_parameter": 0.63, "slope_cm-1_per_GPa": 2.2, "kinetic_energy_and_motion": "O 78%, Ti 18%; stretches Ti–O"}, {"frequency_cm-1": 615, "symmetry": "B2", "allowed_in": "Raman and infrared", "gruneisen_parameter": 1.03, "slope_cm-1_per_GPa": 3.7, "kinetic_energy_and_motion": "O 79%, Ti 16%; stretches Ti–O"}, {"frequency_cm-1": 726, "symmetry": "A1", "allowed_in": "Raman and infrared", "gruneisen_parameter": 0.79, "slope_cm-1_per_GPa": 3.4, "kinetic_energy_and_motion": "O 75%, Ti 23%; stretches Ti–O"}, {"frequency_cm-1": 736, "symmetry": "B1", "allowed_in": "Raman and infrared", "gruneisen_parameter": 0.92, "slope_cm-1_per_GPa": 4.0, "kinetic_energy_and_motion": "O 88%; stretches Ti–O"}, {"frequency_cm-1": 769, "symmetry": "B2", "allowed_in": "Raman and infrared", "gruneisen_parameter": 0.91, "slope_cm-1_per_GPa": 4.1, "kinetic_energy_and_motion": "O 97%; stretches Ti–O"}, {"frequency_cm-1": 776, "symmetry": "A2", "allowed_in": "Raman", "gruneisen_parameter": 0.91, "slope_cm-1_per_GPa": 4.2, "kinetic_energy_and_motion": "O 99%; stretches Ti–O"}], "bulk_modulus_GPa": 170, "percent_change_of_axes_for_1_percent_of_volume": {"a": 0.33, "b": 0.38, "c": 0.29}}, "ground_state": {"method": "r²SCAN", "program": "dft", "energy_above_hull_meV_per_atom": 72, "magnetic_order": "none"}, "notes_on_the_results": {"notes": ["The line at 170 cm⁻¹ moves too unevenly on the two sides to have a single slope. Squeezing and stretching give Grüneisen parameters of 2.60 and 1.35. Any other figure for such a line is the mean of the two sides', and counts as no value.", "A separate calculation of its harmonic spectrum, by frozen waves, found no imaginary mode at its own wavevectors."]}, "run_times": {"this_property": ["r²SCAN relaxation in a fixed cell, 6 runs (24 atoms, 200 k-points): from 16 s (1 step) to 46 s (6 steps) on 16 vCPUs (AMD EPYC), summing to 3.4 min.", "r²SCAN DFPT Γ-point phonons with their ground state, 3 runs (24 atoms, 36 k-points): 27 to 73 s each on 16 vCPUs, summing to 2.2 min.", "Together these used 90 vCPU-minutes."]}}